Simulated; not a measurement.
{"material": "amorphous Zn₀.₈Tm₀.₂O₀.₉₄N₀.₁ on GaN", "family": "amorphous insulators on GaN and silicon carbide", "design": {"channel": "GaN", "host": "Zn", "guest": "Tm", "share": 0.2, "nitrogen": 0.1}, "what": "one periodic stack of amorphous Zn₀.₈Tm₀.₂O₀.₉₄N₀.₁ and GaN(0001), with two interfaces", "formula": "Ga120Tm13Zn52H18N127O70", "method": "Quenched from the melt with the learned potential PET-MAD, and partly relaxed in r²SCAN (our DFT code) with the channel's inner planes held. The barriers use this stack's line-up, HSE06 edges for the channel, and dielectric-dependent PBE0 edges for the vibrating glass. The channel is two mirrored halves, whose backs are capped with hydrogen and face each other across a gap.", "check_against_measurements": {"summary": "Barriers for holes were compared with 18 photoemission values from three groups, mostly of simple oxides on GaN. A change of insulator within one group's values was 0.63 eV off, against 1.03 eV for predicting no change, but among the metal oxides alone it was hardly better than predicting no change. Barriers for electrons failed the same check (1.6 eV off, no better than no change), and oxynitrides, the interface's own dipole and the other properties are unchecked.", "properties": {"barrier for holes": {"bar": "missed, with an error in a change of 0.63 eV, where 0.5 was allowed and predicting no change gives 1.03", "least_change_taken_as_resolved": "0.65 eV"}}, "failed": {"barrier for electrons": "an error in a change of 1.63 eV, against a bar of 0.50 and 1.60 for predicting no change"}}, "known_limit": "Against 12 measured cases on GaN and SiC, ten of this method's conduction edges were within about 0.8 eV, as often high as low. MgO's was about 3 eV too low, and that of an oxide of Al and Ti 1.5 eV too high. So a change in the barrier for electrons between insulators was no better than predicting none. Where our DFT code holds a lanthanide's 4f shell in the core, it uses pslibrary's PAW files with an added f projector. That projector was set by agreement with VASP, so a repeat in VASP isn't wholly independent.", "caveats": ["The learned potential treated Tm as Lu. DFT has Tm with its 4f shell in the core, so the edges leave out any 4f levels.", "By our own rule, a cell is partly crystallised if its cations' strongest Bragg peak is over half a perfect crystal's. Glassy ones have 0.15 to 0.4 of it, and some lie between.", "The hybrid's gaps of these glasses can miss those of real films by about 2 eV either way. Silica's is 9.9 eV against a measured 8.9 (Afanas'ev and Stesmans, 2000), and MgO's barriers on GaN are 2.3 eV for holes and 0.1 for electrons, against a measured 1.2 and 2.8 (Supardan and colleagues, 2019)."], "against_photoemission": "This very pair wasn't compared. In the check's ZnO on GaN, the barrier for holes is 0.71 eV below one group's measured value. Nitrogen moves the valence edge, and this design may miss by another amount.", "quench_ps": 14.4, "partly_crystallised": false, "strongest_bragg_peak_of_the_cations": 0.43, "barriers_ev": {"electrons": -0.447, "holes": 0.324}, "r2scan_gap_at_one_k_point_ev": 1.845, "largest_force_left_ev_angstrom": 0.092, "structure_from_learned_potential": {"lattice_angstrom": [[9.567, 5.524, 0.0], [-9.567, 5.524, 0.0], [0.0, 0.0, 46.833]], "sites_fractional": [["Ga", 0.0017, 0.5004, 0.6016], ["Ga", 0.1648, 0.8331, 0.601], ["Ga", 0.0003, 0.002, 0.5965], ["Ga", 0.1671, 0.3373, 0.596], ["Ga", 0.3331, 0.6696, 0.5988], ["Ga", 0.3348, 0.1715, 0.5991], ["Ga", 0.4999, 0.505, 0.5995], ["Ga", 0.6688, 0.8357, 0.5986], ["Ga", 0.5007, 0.0018, 0.6007], ["Ga", 0.6679, 0.3378, 0.5978], ["Ga", 0.8327, 0.667, 0.5986], ["Ga", 0.833, 0.1673, 0.5981], ["N", 0.1652, 0.6687, 0.5862], ["N", 0.3326, 0.0009, 0.5872], ["N", 0.1686, 0.1691, 0.5847], ["N", 0.3337, 0.5048, 0.5844], ["N", 0.5014, 0.8368, 0.5861], ["N", 0.4997, 0.3364, 0.5852], ["N", 0.6685, 0.6697, 0.585], ["N", 0.8333, 0.0019, 0.5845], ["N", 0.6652, 0.167, 0.5858], ["N", 0.8371, 0.5028, 0.5855], ["N", 0.0009, 0.8338, 0.5856], ["N", 0.9979, 0.3348, 0.5849], ["Ga", 0.1659, 0.6666, 0.5443], ["Ga", 0.3331, 0.9997, 0.5445], ["Ga", 0.1675, 0.1671, 0.5431], ["Ga", 0.3342, 0.5012, 0.5432], ["Ga", 0.5001, 0.8339, 0.544], ["Ga", 0.4998, 0.3339, 0.5436], ["Ga", 0.6669, 0.6668, 0.5436], ["Ga", 0.8329, 0.0001, 0.5431], ["Ga", 0.6661, 0.1663, 0.5438], ["Ga", 0.8346, 0.5006, 0.5439], ["Ga", 0.0004, 0.8327, 0.5437], ["Ga", 0.9993, 0.3341, 0.5435], ["N", 0.0, 0.5, 0.53], ["N", 0.1667, 0.8333, 0.53], ["N", 0.0, 0.0, 0.53], ["N", 0.1667, 0.3333, 0.53], ["N", 0.3333, 0.6667, 0.53], ["N", 0.3333, 0.1667, 0.53], ["N", 0.5, 0.5, 0.53], ["N", 0.6667, 0.8333, 0.53], ["N", 0.5, 0.0, 0.53], ["N", 0.6667, 0.3333, 0.53], ["N", 0.8333, 0.6667, 0.53], ["N", 0.8333, 0.1667, 0.53], ["Ga", 0.0, 0.5, 0.4882], ["Ga", 0.1667, 0.8333, 0.4882], ["Ga", 0.0, 0.0, 0.4882], ["Ga", 0.1667, 0.3333, 0.4882], ["Ga", 0.3333, 0.6667, 0.4882], ["Ga", 0.3333, 0.1667, 0.4882], ["Ga", 0.5, 0.5, 0.4882], ["Ga", 0.6667, 0.8333, 0.4882], ["Ga", 0.5, 0.0, 0.4882], ["Ga", 0.6667, 0.3333, 0.4882], ["Ga", 0.8333, 0.6667, 0.4882], ["Ga", 0.8333, 0.1667, 0.4882], ["N", 0.1667, 0.6667, 0.4745], ["N", 0.3333, 1.0, 0.4745], ["N", 0.1667, 0.1667, 0.4745], ["N", 0.3333, 0.5, 0.4745], ["N", 0.5, 0.8333, 0.4745], ["N", 0.5, 0.3333, 0.4745], ["N", 0.6667, 0.6667, 0.4745], ["N", 0.8333, 1.0, 0.4745], ["N", 0.6667, 0.1667, 0.4745], ["N", 0.8333, 0.5, 0.4745], ["N", 0.0, 0.8333, 0.4745], ["N", 1.0, 0.3333, 0.4745], ["Ga", 0.1667, 0.6667, 0.4327], ["Ga", 0.3333, 1.0, 0.4327], ["Ga", 0.1667, 0.1667, 0.4327], ["Ga", 0.3333, 0.5, 0.4327], ["Ga", 0.5, 0.8333, 0.4327], ["Ga", 0.5, 0.3333, 0.4327], ["Ga", 0.6667, 0.6667, 0.4327], ["Ga", 0.8333, 1.0, 0.4327], ["Ga", 0.6667, 0.1667, 0.4327], ["Ga", 0.8333, 0.5, 0.4327], ["Ga", 0.0, 0.8333, 0.4327], ["Ga", 1.0, 0.3333, 0.4327], ["N", 0.0, 0.5, 0.4191], ["N", 0.1667, 0.8333, 0.4191], ["N", 0.0, 0.0, 0.4191], ["N", 0.1667, 0.3333, 0.4191], ["N", 0.3333, 0.6667, 0.4191], ["N", 0.3333, 0.1667, 0.4191], ["N", 0.5, 0.5, 0.4191], ["N", 0.6667, 0.8333, 0.4191], ["N", 0.5, 0.0, 0.4191], ["N", 0.6667, 0.3333, 0.4191], ["N", 0.8333, 0.6667, 0.4191], ["N", 0.8333, 0.1667, 0.4191], ["Ga", 0.0, 0.5, 0.3773], ["Ga", 0.1667, 0.8333, 0.3773], ["Ga", 0.0, 0.0, 0.3773], ["Ga", 0.1667, 0.3333, 0.3773], ["Ga", 0.3333, 0.6667, 0.3773], ["Ga", 0.3333, 0.1667, 0.3773], ["Ga", 0.5, 0.5, 0.3773], ["Ga", 0.6667, 0.8333, 0.3773], ["Ga", 0.5, 0.0, 0.3773], ["Ga", 0.6667, 0.3333, 0.3773], ["Ga", 0.8333, 0.6667, 0.3773], ["Ga", 0.8333, 0.1667, 0.3773], ["N", 0.1667, 0.6667, 0.3636], ["N", 0.3333, 1.0, 0.3636], ["N", 0.1667, 0.1667, 0.3636], ["N", 0.3333, 0.5, 0.3636], ["N", 0.5, 0.8333, 0.3636], ["N", 0.5, 0.3333, 0.3636], ["N", 0.6667, 0.6667, 0.3636], ["N", 0.8333, 1.0, 0.3636], ["N", 0.6667, 0.1667, 0.3636], ["N", 0.8333, 0.5, 0.3636], ["N", 0.0, 0.8333, 0.3636], ["N", 1.0, 0.3333, 0.3636], ["H", 0.3333, 1.0, 0.3418], ["H", 0.1667, 0.1667, 0.3418], ["H", 0.3333, 0.5, 0.3418], ["H", 0.5, 0.8333, 0.3418], ["H", 0.6667, 0.6667, 0.3418], ["H", 0.6667, 0.1667, 0.3418], ["H", 0.8333, 0.5, 0.3418], ["H", 0.0, 0.8333, 0.3418], ["H", 1.0, 0.3333, 0.3418], ["Ga", 0.0054, 0.5039, 0.0006], ["Ga", 0.1696, 0.834, 0.0001], ["Ga", 0.0001, 1.0, 0.0007], ["Ga", 0.1715, 0.3367, 0.0007], ["Ga", 0.3388, 0.6666, 0.0005], ["Ga", 0.335, 0.1688, 0.9999], ["Ga", 0.5038, 0.5007, 0.9997], ["Ga", 0.6693, 0.8367, 0.0006], ["Ga", 0.5056, 0.0061, 0.0005], ["Ga", 0.6738, 0.3383, 0.9976], ["Ga", 0.8369, 0.6664, 0.0017], ["Ga", 0.8374, 0.1719, 0.0001], ["N", 0.173, 0.6698, 0.0137], ["N", 0.3356, 0.0022, 0.0132], ["N", 0.1678, 0.1672, 0.0135], ["N", 0.3388, 0.5013, 0.0141], ["N", 0.5026, 0.8365, 0.0136], ["N", 0.5031, 0.3343, 0.013], ["N", 0.6687, 0.6686, 0.0135], ["N", 0.8352, 0.0031, 0.0137], ["N", 0.6711, 0.1714, 0.0138], ["N", 0.8381, 0.5013, 0.0144], ["N", 0.0039, 0.8353, 0.014], ["N", 0.0047, 0.3366, 0.0139], ["Ga", 0.1674, 0.6671, 0.0554], ["Ga", 0.3337, 0.0004, 0.0552], ["Ga", 0.1671, 0.1668, 0.0554], ["Ga", 0.3343, 0.5002, 0.0556], ["Ga", 0.5003, 0.8339, 0.0554], ["Ga", 0.501, 0.3335, 0.0549], ["Ga", 0.6666, 0.6667, 0.0554], ["Ga", 0.8335, 0.0006, 0.0555], ["Ga", 0.6675, 0.1679, 0.0552], ["Ga", 0.8335, 0.4993, 0.0556], ["Ga", 0.0008, 0.8336, 0.0556], ["Ga", 0.0005, 0.3337, 0.0555], ["N", 0.0, 0.5, 0.0691], ["N", 0.1667, 0.8333, 0.0691], ["N", 0.0, 0.0, 0.0691], ["N", 0.1667, 0.3333, 0.0691], ["N", 0.3333, 0.6667, 0.0691], ["N", 0.3333, 0.1667, 0.0691], ["N", 0.5, 0.5, 0.0691], ["N", 0.6667, 0.8333, 0.0691], ["N", 0.5, 0.0, 0.0691], ["N", 0.6667, 0.3333, 0.0691], ["N", 0.8333, 0.6667, 0.0691], ["N", 0.8333, 0.1667, 0.0691], ["Ga", 0.0, 0.5, 0.1109], ["Ga", 0.1667, 0.8333, 0.1109], ["Ga", 0.0, 0.0, 0.1109], ["Ga", 0.1667, 0.3333, 0.1109], ["Ga", 0.3333, 0.6667, 0.1109], ["Ga", 0.3333, 0.1667, 0.1109], ["Ga", 0.5, 0.5, 0.1109], ["Ga", 0.6667, 0.8333, 0.1109], ["Ga", 0.5, 0.0, 0.1109], ["Ga", 0.6667, 0.3333, 0.1109], ["Ga", 0.8333, 0.6667, 0.1109], ["Ga", 0.8333, 0.1667, 0.1109], ["N", 0.1667, 0.6667, 0.1246], ["N", 0.3333, 1.0, 0.1246], ["N", 0.1667, 0.1667, 0.1246], ["N", 0.3333, 0.5, 0.1246], ["N", 0.5, 0.8333, 0.1246], ["N", 0.5, 0.3333, 0.1246], ["N", 0.6667, 0.6667, 0.1246], ["N", 0.8333, 1.0, 0.1246], ["N", 0.6667, 0.1667, 0.1246], ["N", 0.8333, 0.5, 0.1246], ["N", 0.0, 0.8333, 0.1246], ["N", 1.0, 0.3333, 0.1246], ["Ga", 0.1667, 0.6667, 0.1664], ["Ga", 0.3333, 1.0, 0.1664], ["Ga", 0.1667, 0.1667, 0.1664], ["Ga", 0.3333, 0.5, 0.1664], ["Ga", 0.5, 0.8333, 0.1664], ["Ga", 0.5, 0.3333, 0.1664], ["Ga", 0.6667, 0.6667, 0.1664], ["Ga", 0.8333, 1.0, 0.1664], ["Ga", 0.6667, 0.1667, 0.1664], ["Ga", 0.8333, 0.5, 0.1664], ["Ga", 0.0, 0.8333, 0.1664], ["Ga", 1.0, 0.3333, 0.1664], ["N", 0.0, 0.5, 0.18], ["N", 0.1667, 0.8333, 0.18], ["N", 0.0, 0.0, 0.18], ["N", 0.1667, 0.3333, 0.18], ["N", 0.3333, 0.6667, 0.18], ["N", 0.3333, 0.1667, 0.18], ["N", 0.5, 0.5, 0.18], ["N", 0.6667, 0.8333, 0.18], ["N", 0.5, 0.0, 0.18], ["N", 0.6667, 0.3333, 0.18], ["N", 0.8333, 0.6667, 0.18], ["N", 0.8333, 0.1667, 0.18], ["Ga", 0.0, 0.5, 0.2218], ["Ga", 0.1667, 0.8333, 0.2218], ["Ga", 0.0, 0.0, 0.2218], ["Ga", 0.1667, 0.3333, 0.2218], ["Ga", 0.3333, 0.6667, 0.2218], ["Ga", 0.3333, 0.1667, 0.2218], ["Ga", 0.5, 0.5, 0.2218], ["Ga", 0.6667, 0.8333, 0.2218], ["Ga", 0.5, 0.0, 0.2218], ["Ga", 0.6667, 0.3333, 0.2218], ["Ga", 0.8333, 0.6667, 0.2218], ["Ga", 0.8333, 0.1667, 0.2218], ["N", 0.1667, 0.6667, 0.2355], ["N", 0.3333, 1.0, 0.2355], ["N", 0.1667, 0.1667, 0.2355], ["N", 0.3333, 0.5, 0.2355], ["N", 0.5, 0.8333, 0.2355], ["N", 0.5, 0.3333, 0.2355], ["N", 0.6667, 0.6667, 0.2355], ["N", 0.8333, 1.0, 0.2355], ["N", 0.6667, 0.1667, 0.2355], ["N", 0.8333, 0.5, 0.2355], ["N", 0.0, 0.8333, 0.2355], ["N", 1.0, 0.3333, 0.2355], ["H", 0.3333, 1.0, 0.2573], ["H", 0.1667, 0.1667, 0.2573], ["H", 0.3333, 0.5, 0.2573], ["H", 0.5, 0.8333, 0.2573], ["H", 0.6667, 0.6667, 0.2573], ["H", 0.6667, 0.1667, 0.2573], ["H", 0.8333, 0.5, 0.2573], ["H", 0.0, 0.8333, 0.2573], ["H", 1.0, 0.3333, 0.2573], ["Tm", 0.3367, 0.9988, 0.9329], ["O", 0.2173, 0.7151, 0.7132], ["O", 0.2829, 0.4209, 0.7458], ["O", 0.0374, 0.18, 0.9157], ["O", 0.3302, 0.6787, 0.6385], ["Zn", 0.847, 0.0194, 0.9405], ["N", 0.9852, 0.5771, 0.762], ["O", 0.5671, 0.3805, 0.6894], ["O", 0.7171, 0.0079, 0.9102], ["O", 0.6074, 0.4896, 0.7577], ["Zn", 0.3857, 0.2388, 0.8284], ["Zn", 0.901, 0.1106, 0.7811], ["Zn", 0.3262, 0.0433, 0.7279], ["O", 0.3851, 0.2426, 0.7321], ["O", 0.3091, 0.4956, 0.6888], ["O", 0.1639, 0.3371, 0.6357], ["O", 0.8329, 0.1607, 0.6384], ["O", 0.3287, 0.1693, 0.9594], ["Zn", 0.502, 0.1434, 0.872], ["O", 0.887, 0.5691, 0.6965], ["Zn", 0.0756, 0.5913, 0.8816], ["O", 0.9892, 0.3577, 0.7157], ["O", 0.5035, 0.1782, 0.9117], ["O", 0.8557, 0.3452, 0.9086], ["Zn", 0.5052, 0.6761, 0.6569], ["O", 0.6729, 0.3445, 0.6371], ["O", 0.6969, 0.4975, 0.8709], ["Zn", 0.3889, 0.5506, 0.8377], ["O", 0.9986, 0.0041, 0.636], ["O", 0.6505, 0.6595, 0.695], ["Tm", 0.1849, 0.776, 0.7606], ["Zn", 0.1519, 0.3441, 0.711], ["O", 0.6328, 0.7828, 0.8013], ["Zn", 0.6538, 0.5122, 0.6561], ["Zn", 0.6637, 0.4741, 0.828], ["N", 0.683, 0.3481, 0.9578], ["Zn", 0.8348, 0.8363, 0.6555], ["O", 0.8758, 0.2531, 0.801], ["Zn", 0.6771, 0.6739, 0.9459], ["Zn", 0.9741, 0.9328, 0.757], ["O", 0.1811, 0.5381, 0.9083], ["Zn", 0.6301, 0.6732, 0.7694], ["O", 0.3669, 0.832, 0.9163], ["N", 0.9791, 0.5154, 0.8451], ["O", 0.022, 0.5164, 0.9611], ["Zn", 0.8493, 0.6759, 0.883], ["Tm", 0.6817, 0.1793, 0.932], ["Zn", 0.1616, 0.1609, 0.9419], ["Tm", 0.5306, 0.8901, 0.774], ["O", 0.7206, 0.2987, 0.7459], ["O", 0.4321, 0.0069, 0.7572], ["O", 0.156, 0.8325, 0.6421], ["Zn", 0.3436, 0.4946, 0.9398], ["O", 0.3126, 0.1918, 0.7897], ["Tm", 0.5231, 0.2475, 0.7672], ["O", 0.5293, 0.9678, 0.8174], ["O", 0.9922, 0.994, 0.9608], ["Zn", 0.1946, 0.6742, 0.9413], ["O", 0.7875, 0.007, 0.6953], ["Zn", 0.8228, 0.5977, 0.768], ["Zn", 0.678, 0.8343, 0.8893], ["O", 0.5109, 0.5037, 0.9587], ["Zn", 0.8381, 0.1268, 0.8759], ["O", 0.3561, 0.3995, 0.9041], ["Zn", 0.8092, 0.3929, 0.8708], ["Zn", 0.8862, 0.3909, 0.7749], ["O", 0.1677, 0.8303, 0.96], ["Zn", 0.971, 0.0377, 0.7076], ["Zn", 0.2279, 0.2241, 0.7561], ["Zn", 0.0036, 0.1736, 0.6523], ["O", 0.9644, 0.8752, 0.689], ["Zn", 0.0237, 0.5475, 0.7211], ["O", 0.7672, 0.9466, 0.8537], ["Tm", 0.8345, 0.8463, 0.8247], ["O", 0.5126, 0.0133, 0.9609], ["Zn", 0.3325, 0.3556, 0.6531], ["Tm", 0.3289, 0.8318, 0.6686], ["Zn", 0.6704, 0.9988, 0.6598], ["O", 0.7034, 0.2172, 0.6864], ["O", 0.8315, 0.6685, 0.6391], ["Zn", 0.8357, 0.3316, 0.6552], ["Zn", 0.0169, 0.3647, 0.8322], ["O", 0.61, 0.2957, 0.8093], ["Zn", 0.6514, 0.825, 0.7115], ["O", 0.3116, 0.7097, 0.7832], ["N", 0.4966, 0.5143, 0.6391], ["Zn", 0.1744, 0.3055, 0.8865], ["N", 0.3323, 0.075, 0.8505], ["Zn", 0.7264, 0.3905, 0.7096], ["O", 0.1267, 0.185, 0.6849], ["Zn", 0.3592, 0.6622, 0.7143], ["Zn", 0.6803, 0.1705, 0.8205], ["Zn", 0.9778, 0.6424, 0.6572], ["Zn", 0.984, 0.6794, 0.8277], ["O", 0.7847, 0.7674, 0.911], ["O", 0.4686, 0.4311, 0.8371], ["O", 0.2633, 0.7492, 0.8557], ["Zn", 0.5098, 0.3261, 0.9434], ["O", 0.6936, 0.1907, 0.8619], ["Zn", 0.2804, 0.5264, 0.776], ["Tm", 0.5141, 0.1906, 0.6651], ["O", 0.0255, 0.1309, 0.7451], ["Tm", 0.7955, 0.1726, 0.723], ["O", 0.1611, 0.9843, 0.9103], ["O", 0.5021, 0.0046, 0.6414], ["O", 0.8164, 0.7604, 0.7488], ["O", 0.7331, 0.0292, 0.758], ["Tm", 0.4813, 0.4681, 0.7194], ["N", 0.5039, 0.6838, 0.8678], ["O", 0.974, 0.8208, 0.8552], ["O", 0.6693, 0.8392, 0.9603], ["O", 0.9824, 0.9984, 0.7976], ["O", 0.6781, 0.8442, 0.6386], ["O", 0.1841, 0.3437, 0.9613], ["Zn", 0.8349, 0.7034, 0.7099], ["O", 0.0258, 0.249, 0.8607], ["O", 0.151, 0.946, 0.7503], ["N", 0.0055, 0.4944, 0.6428], ["Zn", 0.358, 0.7056, 0.8868], ["Zn", 0.5704, 0.8403, 0.8382], ["O", 0.3513, 0.6607, 0.9607], ["O", 0.8373, 0.6662, 0.9624], ["Tm", 0.9927, 0.8264, 0.9348], ["Tm", 0.0219, 0.3525, 0.9339], ["O", 0.3326, 0.1773, 0.6398], ["O", 0.8047, 0.6431, 0.8091], ["O", 0.5123, 0.717, 0.7423], ["Zn", 0.1772, 0.5031, 0.6554], ["Zn", 0.8516, 0.5023, 0.9411], ["O", 0.9741, 0.6483, 0.9099], ["Zn", 0.3412, 0.9217, 0.8327], ["Zn", 0.1932, 0.6401, 0.8214], ["O", 0.222, 0.4766, 0.8157], ["Zn", 0.156, 0.9666, 0.8698], ["Zn", 0.5078, 0.8445, 0.9441], ["O", 0.1564, 0.8262, 0.806], ["O", 0.3337, 0.0156, 0.6876], ["Zn", 0.1722, 0.0033, 0.7968], ["Tm", 0.157, 0.0112, 0.665], ["O", 0.4987, 0.8129, 0.6856], ["Zn", 0.5174, 0.499, 0.8789], ["O", 0.8488, 0.183, 0.9605]]}, "structure_after_r2scan": {"lattice_angstrom": [[9.567, 5.524, 0.0], [-9.567, 5.524, 0.0], [0.0, 0.0, 46.833]], "sites_fractional": [["Ga", 0.9981, 0.496, 0.6017], ["Ga", 0.161, 0.8287, 0.6009], ["Ga", 0.9969, 0.9978, 0.5965], ["Ga", 0.164, 0.3333, 0.5961], ["Ga", 0.3296, 0.6655, 0.5989], ["Ga", 0.3314, 0.1675, 0.5993], ["Ga", 0.4965, 0.5007, 0.5998], ["Ga", 0.6653, 0.832, 0.5987], ["Ga", 0.4972, 0.9977, 0.6009], ["Ga", 0.6643, 0.3339, 0.5981], ["Ga", 0.8289, 0.663, 0.5987], ["Ga", 0.8296, 0.1634, 0.5982], ["N", 0.1621, 0.6649, 0.5861], ["N", 0.3295, 0.9972, 0.5872], ["N", 0.1656, 0.1653, 0.5847], ["N", 0.3306, 0.5012, 0.5845], ["N", 0.4981, 0.8332, 0.5861], ["N", 0.4966, 0.3325, 0.5852], ["N", 0.6652, 0.6663, 0.5851], ["N", 0.8301, 0.9983, 0.5845], ["N", 0.662, 0.1635, 0.5859], ["N", 0.8337, 0.4991, 0.5856], ["N", 0.9976, 0.8298, 0.5855], ["N", 0.9949, 0.3308, 0.5849], ["Ga", 0.1656, 0.6663, 0.5443], ["Ga", 0.3329, 0.9994, 0.5446], ["Ga", 0.1673, 0.1668, 0.5432], ["Ga", 0.3339, 0.5009, 0.5434], ["Ga", 0.4998, 0.8336, 0.5441], ["Ga", 0.4996, 0.3336, 0.5438], ["Ga", 0.6666, 0.6666, 0.5437], ["Ga", 0.8326, 0.9998, 0.5432], ["Ga", 0.6657, 0.166, 0.544], ["Ga", 0.8343, 0.5003, 0.544], ["Ga", 0.0001, 0.8323, 0.5438], ["Ga", 0.999, 0.3338, 0.5435], ["N", 0.0, 0.5, 0.53], ["N", 0.1667, 0.8333, 0.53], ["N", 0.0, 0.0, 0.53], ["N", 0.1667, 0.3333, 0.53], ["N", 0.3333, 0.6667, 0.53], ["N", 0.3333, 0.1667, 0.53], ["N", 0.5, 0.5, 0.53], ["N", 0.6667, 0.8333, 0.53], ["N", 0.5, 0.0, 0.53], ["N", 0.6667, 0.3333, 0.53], ["N", 0.8333, 0.6667, 0.53], ["N", 0.8333, 0.1667, 0.53], ["Ga", 0.0, 0.5, 0.4882], ["Ga", 0.1667, 0.8333, 0.4882], ["Ga", 0.0, 0.0, 0.4882], ["Ga", 0.1667, 0.3333, 0.4882], ["Ga", 0.3333, 0.6667, 0.4882], ["Ga", 0.3333, 0.1667, 0.4882], ["Ga", 0.5, 0.5, 0.4882], ["Ga", 0.6667, 0.8333, 0.4882], ["Ga", 0.5, 0.0, 0.4882], ["Ga", 0.6667, 0.3333, 0.4882], ["Ga", 0.8333, 0.6667, 0.4882], ["Ga", 0.8333, 0.1667, 0.4882], ["N", 0.1667, 0.6667, 0.4745], ["N", 0.3333, 1.0, 0.4745], ["N", 0.1667, 0.1667, 0.4745], ["N", 0.3333, 0.5, 0.4745], ["N", 0.5, 0.8333, 0.4745], ["N", 0.5, 0.3333, 0.4745], ["N", 0.6667, 0.6667, 0.4745], ["N", 0.8333, 1.0, 0.4745], ["N", 0.6667, 0.1667, 0.4745], ["N", 0.8333, 0.5, 0.4745], ["N", 0.0, 0.8333, 0.4745], ["N", 1.0, 0.3333, 0.4745], ["Ga", 0.1667, 0.6667, 0.4327], ["Ga", 0.3333, 1.0, 0.4327], ["Ga", 0.1667, 0.1667, 0.4327], ["Ga", 0.3333, 0.5, 0.4327], ["Ga", 0.5, 0.8333, 0.4327], ["Ga", 0.5, 0.3333, 0.4327], ["Ga", 0.6667, 0.6667, 0.4327], ["Ga", 0.8333, 1.0, 0.4327], ["Ga", 0.6667, 0.1667, 0.4327], ["Ga", 0.8333, 0.5, 0.4327], ["Ga", 0.0, 0.8333, 0.4327], ["Ga", 1.0, 0.3333, 0.4327], ["N", 0.0, 0.5, 0.4191], ["N", 0.1667, 0.8333, 0.4191], ["N", 0.0, 0.0, 0.4191], ["N", 0.1667, 0.3333, 0.4191], ["N", 0.3333, 0.6667, 0.4191], ["N", 0.3333, 0.1667, 0.4191], ["N", 0.5, 0.5, 0.4191], ["N", 0.6667, 0.8333, 0.4191], ["N", 0.5, 0.0, 0.4191], ["N", 0.6667, 0.3333, 0.4191], ["N", 0.8333, 0.6667, 0.4191], ["N", 0.8333, 0.1667, 0.4191], ["Ga", 0.0, 0.5, 0.3773], ["Ga", 0.1667, 0.8333, 0.3773], ["Ga", 0.0, 0.0, 0.3773], ["Ga", 0.1667, 0.3333, 0.3773], ["Ga", 0.3333, 0.6667, 0.3773], ["Ga", 0.3333, 0.1667, 0.3773], ["Ga", 0.5, 0.5, 0.3773], ["Ga", 0.6667, 0.8333, 0.3773], ["Ga", 0.5, 0.0, 0.3773], ["Ga", 0.6667, 0.3333, 0.3773], ["Ga", 0.8333, 0.6667, 0.3773], ["Ga", 0.8333, 0.1667, 0.3773], ["N", 0.1667, 0.6667, 0.3636], ["N", 0.3333, 1.0, 0.3636], ["N", 0.1667, 0.1667, 0.3636], ["N", 0.3333, 0.5, 0.3636], ["N", 0.5, 0.8333, 0.3636], ["N", 0.5, 0.3333, 0.3636], ["N", 0.6667, 0.6667, 0.3636], ["N", 0.8333, 1.0, 0.3636], ["N", 0.6667, 0.1667, 0.3636], ["N", 0.8333, 0.5, 0.3636], ["N", 0.0, 0.8333, 0.3636], ["N", 1.0, 0.3333, 0.3636], ["H", 0.3333, 1.0, 0.3418], ["H", 0.1667, 0.1667, 0.3418], ["H", 0.3333, 0.5, 0.3418], ["H", 0.5, 0.8333, 0.3418], ["H", 0.6667, 0.6667, 0.3418], ["H", 0.6667, 0.1667, 0.3418], ["H", 0.8333, 0.5, 0.3418], ["H", 0.0, 0.8333, 0.3418], ["H", 1.0, 0.3333, 0.3418], ["Ga", 0.0041, 0.5027, 0.0006], ["Ga", 0.1683, 0.8325, 0.9999], ["Ga", 0.9987, 0.9985, 0.0007], ["Ga", 0.1704, 0.3351, 0.0006], ["Ga", 0.3374, 0.6647, 0.0004], ["Ga", 0.3336, 0.1672, 0.9999], ["Ga", 0.5024, 0.4991, 0.9995], ["Ga", 0.6682, 0.8354, 0.0005], ["Ga", 0.5045, 0.0049, 0.0004], ["Ga", 0.6725, 0.3372, 0.9975], ["Ga", 0.8356, 0.6649, 0.0018], ["Ga", 0.836, 0.1705, 1.0], ["N", 0.1722, 0.6687, 0.0137], ["N", 0.3345, 0.0009, 0.0132], ["N", 0.1666, 0.1658, 0.0135], ["N", 0.3379, 0.4998, 0.0141], ["N", 0.5015, 0.8352, 0.0136], ["N", 0.5019, 0.3331, 0.0129], ["N", 0.6673, 0.6671, 0.0135], ["N", 0.8341, 0.002, 0.0137], ["N", 0.6702, 0.1703, 0.0137], ["N", 0.8372, 0.5001, 0.0144], ["N", 0.0029, 0.8341, 0.014], ["N", 0.0037, 0.3353, 0.0138], ["Ga", 0.1674, 0.667, 0.0553], ["Ga", 0.3335, 0.0002, 0.0551], ["Ga", 0.1669, 0.1667, 0.0553], ["Ga", 0.3342, 0.5, 0.0555], ["Ga", 0.5001, 0.8338, 0.0553], ["Ga", 0.5008, 0.3335, 0.0548], ["Ga", 0.6663, 0.6665, 0.0554], ["Ga", 0.8334, 0.0006, 0.0554], ["Ga", 0.6674, 0.1679, 0.0551], ["Ga", 0.8334, 0.4991, 0.0555], ["Ga", 0.0007, 0.8336, 0.0555], ["Ga", 0.0004, 0.3336, 0.0553], ["N", 0.0, 0.5, 0.0691], ["N", 0.1667, 0.8333, 0.0691], ["N", 0.0, 0.0, 0.0691], ["N", 0.1667, 0.3333, 0.0691], ["N", 0.3333, 0.6667, 0.0691], ["N", 0.3333, 0.1667, 0.0691], ["N", 0.5, 0.5, 0.0691], ["N", 0.6667, 0.8333, 0.0691], ["N", 0.5, 0.0, 0.0691], ["N", 0.6667, 0.3333, 0.0691], ["N", 0.8333, 0.6667, 0.0691], ["N", 0.8333, 0.1667, 0.0691], ["Ga", 0.0, 0.5, 0.1109], ["Ga", 0.1667, 0.8333, 0.1109], ["Ga", 0.0, 0.0, 0.1109], ["Ga", 0.1667, 0.3333, 0.1109], ["Ga", 0.3333, 0.6667, 0.1109], ["Ga", 0.3333, 0.1667, 0.1109], ["Ga", 0.5, 0.5, 0.1109], ["Ga", 0.6667, 0.8333, 0.1109], ["Ga", 0.5, 0.0, 0.1109], ["Ga", 0.6667, 0.3333, 0.1109], ["Ga", 0.8333, 0.6667, 0.1109], ["Ga", 0.8333, 0.1667, 0.1109], ["N", 0.1667, 0.6667, 0.1246], ["N", 0.3333, 1.0, 0.1246], ["N", 0.1667, 0.1667, 0.1246], ["N", 0.3333, 0.5, 0.1246], ["N", 0.5, 0.8333, 0.1246], ["N", 0.5, 0.3333, 0.1246], ["N", 0.6667, 0.6667, 0.1246], ["N", 0.8333, 1.0, 0.1246], ["N", 0.6667, 0.1667, 0.1246], ["N", 0.8333, 0.5, 0.1246], ["N", 0.0, 0.8333, 0.1246], ["N", 1.0, 0.3333, 0.1246], ["Ga", 0.1667, 0.6667, 0.1664], ["Ga", 0.3333, 1.0, 0.1664], ["Ga", 0.1667, 0.1667, 0.1664], ["Ga", 0.3333, 0.5, 0.1664], ["Ga", 0.5, 0.8333, 0.1664], ["Ga", 0.5, 0.3333, 0.1664], ["Ga", 0.6667, 0.6667, 0.1664], ["Ga", 0.8333, 1.0, 0.1664], ["Ga", 0.6667, 0.1667, 0.1664], ["Ga", 0.8333, 0.5, 0.1664], ["Ga", 0.0, 0.8333, 0.1664], ["Ga", 1.0, 0.3333, 0.1664], ["N", 0.0, 0.5, 0.18], ["N", 0.1667, 0.8333, 0.18], ["N", 0.0, 0.0, 0.18], ["N", 0.1667, 0.3333, 0.18], ["N", 0.3333, 0.6667, 0.18], ["N", 0.3333, 0.1667, 0.18], ["N", 0.5, 0.5, 0.18], ["N", 0.6667, 0.8333, 0.18], ["N", 0.5, 0.0, 0.18], ["N", 0.6667, 0.3333, 0.18], ["N", 0.8333, 0.6667, 0.18], ["N", 0.8333, 0.1667, 0.18], ["Ga", 0.0, 0.5, 0.2218], ["Ga", 0.1667, 0.8333, 0.2218], ["Ga", 0.0, 0.0, 0.2218], ["Ga", 0.1667, 0.3333, 0.2218], ["Ga", 0.3333, 0.6667, 0.2218], ["Ga", 0.3333, 0.1667, 0.2218], ["Ga", 0.5, 0.5, 0.2218], ["Ga", 0.6667, 0.8333, 0.2218], ["Ga", 0.5, 0.0, 0.2218], ["Ga", 0.6667, 0.3333, 0.2218], ["Ga", 0.8333, 0.6667, 0.2218], ["Ga", 0.8333, 0.1667, 0.2218], ["N", 0.1667, 0.6667, 0.2355], ["N", 0.3333, 1.0, 0.2355], ["N", 0.1667, 0.1667, 0.2355], ["N", 0.3333, 0.5, 0.2355], ["N", 0.5, 0.8333, 0.2355], ["N", 0.5, 0.3333, 0.2355], ["N", 0.6667, 0.6667, 0.2355], ["N", 0.8333, 1.0, 0.2355], ["N", 0.6667, 0.1667, 0.2355], ["N", 0.8333, 0.5, 0.2355], ["N", 0.0, 0.8333, 0.2355], ["N", 1.0, 0.3333, 0.2355], ["H", 0.3333, 1.0, 0.2573], ["H", 0.1667, 0.1667, 0.2573], ["H", 0.3333, 0.5, 0.2573], ["H", 0.5, 0.8333, 0.2573], ["H", 0.6667, 0.6667, 0.2573], ["H", 0.6667, 0.1667, 0.2573], ["H", 0.8333, 0.5, 0.2573], ["H", 0.0, 0.8333, 0.2573], ["H", 1.0, 0.3333, 0.2573], ["Tm", 0.3324, 0.9943, 0.9326], ["O", 0.2046, 0.7006, 0.7127], ["O", 0.2669, 0.4052, 0.7459], ["O", 0.032, 0.1728, 0.9159], ["O", 0.3231, 0.6699, 0.6385], ["Zn", 0.8453, 0.0161, 0.9404], ["N", 0.9698, 0.5622, 0.7612], ["O", 0.5581, 0.3684, 0.69], ["O", 0.7131, 0.0013, 0.9101], ["O", 0.5922, 0.4723, 0.758], ["Zn", 0.3715, 0.2249, 0.8282], ["Zn", 0.8884, 0.0972, 0.7813], ["Zn", 0.3092, 0.0286, 0.7278], ["O", 0.3696, 0.2283, 0.732], ["O", 0.2975, 0.4826, 0.6887], ["O", 0.1577, 0.3288, 0.6356], ["O", 0.8263, 0.1533, 0.6384], ["O", 0.326, 0.1644, 0.9596], ["Zn", 0.4941, 0.139, 0.8717], ["O", 0.875, 0.5561, 0.6959], ["Zn", 0.0735, 0.5895, 0.8813], ["O", 0.976, 0.3439, 0.7147], ["O", 0.4992, 0.1735, 0.9116], ["O", 0.8531, 0.3369, 0.9082], ["Zn", 0.4982, 0.667, 0.6571], ["O", 0.665, 0.3359, 0.6373], ["O", 0.6877, 0.4837, 0.871], ["Zn", 0.381, 0.5397, 0.838], ["O", 0.991, 0.9957, 0.6359], ["O", 0.6386, 0.645, 0.6946], ["Tm", 0.1721, 0.7618, 0.7605], ["Zn", 0.1398, 0.3313, 0.7109], ["O", 0.6148, 0.764, 0.8018], ["Zn", 0.6468, 0.5043, 0.6569], ["Zn", 0.6516, 0.4583, 0.828], ["N", 0.6802, 0.3437, 0.9577], ["Zn", 0.8263, 0.828, 0.6555], ["O", 0.8639, 0.2402, 0.8011], ["Zn", 0.6732, 0.669, 0.946], ["Zn", 0.9556, 0.9169, 0.7565], ["O", 0.1777, 0.5351, 0.9085], ["Zn", 0.6135, 0.6545, 0.7701], ["O", 0.3645, 0.8276, 0.9164], ["N", 0.9742, 0.5067, 0.8451], ["O", 0.019, 0.5132, 0.9611], ["Zn", 0.839, 0.6624, 0.883], ["Tm", 0.6781, 0.1727, 0.9311], ["Zn", 0.1597, 0.1565, 0.9418], ["Tm", 0.5159, 0.8727, 0.7744], ["O", 0.7067, 0.2816, 0.7458], ["O", 0.4159, 0.9895, 0.7569], ["O", 0.1488, 0.824, 0.6419], ["Zn", 0.34, 0.4887, 0.9393], ["O", 0.2978, 0.1762, 0.7895], ["Tm", 0.5078, 0.2316, 0.767], ["O", 0.5159, 0.9534, 0.8175], ["O", 0.9898, 0.9896, 0.9609], ["Zn", 0.192, 0.671, 0.9414], ["O", 0.775, 0.9913, 0.6954], ["Zn", 0.8072, 0.5817, 0.7677], ["Zn", 0.6717, 0.8259, 0.8894], ["O", 0.5071, 0.4993, 0.9584], ["Zn", 0.8286, 0.1149, 0.8751], ["O", 0.3465, 0.3866, 0.904], ["Zn", 0.8055, 0.3837, 0.8706], ["Zn", 0.8721, 0.3772, 0.775], ["O", 0.1636, 0.8268, 0.9599], ["Zn", 0.9594, 0.0255, 0.7072], ["Zn", 0.2118, 0.2092, 0.7562], ["Zn", 0.9967, 0.1659, 0.652], ["O", 0.9547, 0.8638, 0.689], ["Zn", 0.0108, 0.5329, 0.7205], ["O", 0.7535, 0.9351, 0.8531], ["Tm", 0.8199, 0.8306, 0.8245], ["O", 0.5095, 0.0095, 0.9608], ["Zn", 0.3255, 0.3475, 0.6534], ["Tm", 0.3184, 0.8198, 0.6691], ["Zn", 0.6631, 0.9915, 0.66], ["O", 0.694, 0.2038, 0.6863], ["O", 0.8242, 0.6613, 0.6391], ["Zn", 0.828, 0.323, 0.6555], ["Zn", 0.0067, 0.3525, 0.8323], ["O", 0.5966, 0.2799, 0.8091], ["Zn", 0.6392, 0.8092, 0.7116], ["O", 0.297, 0.6929, 0.7833], ["N", 0.4903, 0.5053, 0.6393], ["Zn", 0.1655, 0.2877, 0.8857], ["N", 0.3206, 0.0633, 0.8509], ["Zn", 0.7173, 0.3777, 0.7099], ["O", 0.1157, 0.1731, 0.6849], ["Zn", 0.3471, 0.6485, 0.7145], ["Zn", 0.6681, 0.156, 0.8206], ["Zn", 0.9682, 0.6314, 0.6569], ["Zn", 0.9721, 0.6661, 0.8274], ["O", 0.7788, 0.7586, 0.9109], ["O", 0.4577, 0.4178, 0.8371], ["O", 0.2577, 0.737, 0.8561], ["Zn", 0.507, 0.3213, 0.9432], ["O", 0.6851, 0.1816, 0.8618], ["Zn", 0.2637, 0.5084, 0.7763], ["Tm", 0.5058, 0.1806, 0.6654], ["O", 0.0094, 0.1171, 0.7448], ["Tm", 0.7845, 0.1577, 0.7233], ["O", 0.1557, 0.9792, 0.9103], ["O", 0.4942, 0.9953, 0.6416], ["O", 0.7993, 0.7436, 0.7484], ["O", 0.7196, 0.012, 0.7583], ["Tm", 0.4689, 0.4549, 0.7197], ["N", 0.4976, 0.6716, 0.8685], ["O", 0.9616, 0.808, 0.8551], ["O", 0.6673, 0.8363, 0.9604], ["O", 0.9672, 0.9824, 0.797], ["O", 0.6702, 0.8368, 0.6387], ["O", 0.1817, 0.3393, 0.9612], ["Zn", 0.8231, 0.69, 0.7095], ["O", 0.0167, 0.2334, 0.86], ["O", 0.1342, 0.9307, 0.7505], ["N", 0.9984, 0.4854, 0.6427], ["Zn", 0.3539, 0.6957, 0.8878], ["Zn", 0.5555, 0.826, 0.8388], ["O", 0.3485, 0.656, 0.9607], ["O", 0.8335, 0.6622, 0.9627], ["Tm", 0.9866, 0.8207, 0.9345], ["Tm", 0.0202, 0.3496, 0.9338], ["O", 0.3248, 0.1685, 0.6398], ["O", 0.7921, 0.6275, 0.809], ["O", 0.4991, 0.6992, 0.7423], ["Zn", 0.1697, 0.4936, 0.6555], ["Zn", 0.8471, 0.4977, 0.941], ["O", 0.9683, 0.6416, 0.9097], ["Zn", 0.3284, 0.9098, 0.833], ["Zn", 0.1854, 0.6274, 0.8218], ["O", 0.2126, 0.4624, 0.8163], ["Zn", 0.1431, 0.9562, 0.8698], ["Zn", 0.5047, 0.8398, 0.9443], ["O", 0.1451, 0.8131, 0.8061], ["O", 0.3238, 0.0048, 0.6875], ["Zn", 0.1568, 0.9875, 0.7961], ["Tm", 0.1481, 0.0013, 0.6652], ["O", 0.487, 0.8002, 0.6863], ["Zn", 0.508, 0.4846, 0.8789], ["O", 0.8452, 0.1791, 0.9604]]}, "definitions": "The barrier for holes is the channel's valence edge less the insulator's, and that for electrons is the insulator's conduction edge less the channel's. By our own rule, the glass's valence edge passes over one filled level for every 20 anions, which in oxides usually puts it 0.2 to 0.7 eV under the highest, and with nitrogen can put it further. Its conduction edge passes over up to as many empty levels that are spread over fewer than ten atoms.", "run_times": ["r²SCAN and HSE06 on the channel's crystal in our DFT code (4 atoms): 11 s on 16 vCPUs (Intel Xeon).", "melt, quench and vibrations of the glass with PET-MAD, 6 runs (133 atoms): 1,304 to 1,911 s each on 4 vCPUs (Intel Xeon).", "r²SCAN relaxation of the glass in our DFT code, 6 runs (133 atoms): 238 to 992 s each on 16 vCPUs (AMD EPYC, Intel Xeon).", "levels of the glass in our DFT code, once with HSE06 and twice with dielectric-dependent PBE0, 6 runs (133 atoms): 801 to 1,155 s each on 16 vCPUs (Intel Xeon).", "melt and quench of the insulator on the channel with PET-MAD, 10 runs (310 atoms): 680 to 1,289 s each on 16 vCPUs (AMD EPYC, Intel Xeon).", "r²SCAN relaxation of the stack in our DFT code, 10 runs (400 atoms): 416 to 862 s each on 16 vCPUs (AMD EPYC, Intel Xeon)."]}